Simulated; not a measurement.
{"formula": "Sr2Ni2Rh", "space_group": "Immm", "property": "optical response and colour of a metal", "method": {"name": "r²SCAN", "program": "dft", "known_error": "In our tests on 21 metals, its reflectance near 633 nm missed the measured one by 4 percentage points in the median, but by 19 to 28 in copper, TiN and AuAl₂, and in an earlier test by 38 in VN."}, "notes": ["The spectrum is that of independent particles, without local fields or spin–orbit coupling. The free electrons' damping isn't calculated, but taken as 0.1 eV. The transitions between bands are smeared by 0.1 eV, and their lifetimes, which would smooth peaks and dips, are left out.", "A reflectance is a flat surface's at normal incidence, and the colour is that of its mirror reflection in daylight. They and ε are means over polarisations. The film is free-standing and has that mean ε, and the sunlight is AM1.5G. The sphere is far smaller than the wavelength, and a value for a range is a mean over photon energy.", "The lowest plasmon is taken as the first energy at which ε₁ rises through zero with an ε₂ under 2, or under 5 if that zero is sharp. The strongest peak of energy loss can lie far higher."], "values": {"unscreened_plasma_energy_of_free_electrons_eV": 3.3, "least_unscreened_plasma_energy_over_polarisations_eV": 1.38, "polarisation_of_plasmon_and_onset": "along a", "lowest_plasmon_eV": 6.84, "interband_onset_eV": null, "reflectance_percent": {"450 nm": 50, "550 nm": 52, "633 nm": 52, "650 nm": 53}, "permittivity_at_633_nm": {"ε1": -0.68, "ε2": 16}, "interband_ε2": {"0.5 eV": 59, "0.75 eV": 27, "1 eV": 18, "1.25 eV": 18, "1.5 eV": 18, "2 eV": 16, "3 eV": 12, "5 eV": 4.7}, "plasmonic_quality_−ε1/ε2_at_633_nm": 0.04, "colour_CIELAB": {"L*": 77, "a*": 0, "b*": 2, "C*": 2}, "sunlight_absorbed_by_an_opaque_piece_percent": 46, "daylight_through_a_10_nm_film_percent": 31, "width_of_hyperbolic_range_eV": 0.23, "absorption_of_a_small_sphere_in_water_um2_per_um3": {"400 to 700 nm": 17, "700 to 1350 nm": 5.5}, "mean_interband_ε2_from_800_to_2500_nm": 25}, "structure": {"cell": {"a": 4.377, "b": 5.033, "c": 9.387}, "sites": [["Sr", "4i", 0, 0, 0.3073], ["Ni", "4g", 0, 0.2412, 0], ["Rh", "2b", 0, 0.5, 0.5]], "relaxed_in": "r²SCAN", "starting_structure": "a calculated one from the Alexandria database"}, "ground_state": {"method": "r²SCAN", "program": "dft", "energy_above_hull_meV_per_atom": 61, "magnetic_order": "none"}, "notes_on_the_results": {"notes": ["The free electrons' plasma energy is 3.30 eV (4.5 along a, 3.3 along b and 1.4 along c). The plasmon is given for light polarised along a, where the crystal conducts best. That polarisation's ε₁ first rises through zero at 1.47 eV, but with an ε₂ of 21 that is too damped to count as a plasmon. The lowest zero that is sharp, or has little loss, is the plasmon at 6.84 eV. By axis, the lowest plasmons are: 6.84 eV (a zero at 1.47 eV is too damped) along a, none under 8 eV along b and none under 8 eV (a zero at 0.25 eV is too damped) along c.", "For light polarised along a, the ε₂ of the transitions between bands is already over 1 at 0.3 eV, the lowest energy that is looked at, so no onset is given. A clear window, in which it stays under 1 just above the plasmon, is looked for only where the plasmon lies under 5 eV.", "At 633 nm, by axis, ε is −9.6 + 21i along a, −2.5 + 16i along b and 10 + 12i along c. Depending on the polarisation, it reflects 64% along a, 53% along b and 40% along c, a contrast of 25 points by the unrounded values.", "The absorption of a small sphere of it in water has no strong, clear peak between 0.5 and 5 eV, but rises to 112 μm² per μm³ by 5 eV. The sphere's plasmon needs ε₁ near −3.5 and a small ε₂.", "From 0.59 eV to 0.82 eV the crystal is hyperbolic: ε₁ is negative for one polarisation and positive for another, and in both larger in size than ε₂. The loss matters least at 0.70 eV, where ε is −46 + 39i along a, −32 + 54i along b and 13 + 11i along c. Its lower end is set by the negative ε₁, and just beyond it ε is −66 + 69i along a. Its upper end is set by the negative ε₁, and just beyond it ε is −27 + 28i along a."]}, "run_times": {"this_property": ["r²SCAN single point with independent-particle optics (5 atoms, 600 k-points, 94 bands, k·p interpolation between the k-points): 98 s on 4 vCPUs (AMD EPYC)."]}}